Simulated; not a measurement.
{"formula": "LaPO4", "space_group": "I4_1/a", "property": "spin–orbit splittings at the band edges", "method": {"name": "r²SCAN with spin–orbit coupling", "program": "dft", "known_error": "In our tests on 11 semiconductors with no atom heavier than tellurium, r²SCAN's split-off energies were typically 5% under the measured ones (in Carrier and Wei, arXiv:cond-mat/0403409), while its gaps are usually too narrow, and its spin splittings have had only one test against measurement (Sakano et al., arXiv:1205.3005)."}, "notes": ["The bands, and so the gap, were made self-consistent with spin–orbit coupling, with no atom moved.", "The crystal has an inversion, which with time reversal keeps every level twofold, so no band's spins are split.", "Coordinates of k are in the reciprocal axes of the conventional cell.", "The remaining notes are on the crystal's structure and ground state.", "The gap in r²SCAN is typically 20 to 30% too narrow, by our tests."], "structure": {"origin_choice": 2, "cell": {"a": 4.995, "c": 11.901}, "sites": [["La", "4a", 0, 0.25, 0.125], ["P", "4b", 0, 0.25, 0.625], ["O", "16f", 0.1016, 0.0125, 0.6964]], "relaxed_in": "r²SCAN", "starting_structure": "a calculated one from the Open Quantum Materials Database"}, "values": {"r²SCAN_gap_without_the_coupling_eV": 5.03, "r²SCAN_gap_with_the_coupling_eV": 5.02, "valence_top_at": "near k = (0.27, 0.1, 0.05)", "conduction_bottom_at": "near k = (0.52, 0.17, 0.02)", "valence_spin_splitting_meV": 0, "valence_spin_splitting_coefficient_α_eV_Å": 0, "conduction_spin_splitting_meV": 0, "conduction_spin_splitting_coefficient_α_eV_Å": 0}, "measured": ["Measured on LaPO4 (P21/c): band gap 8.7 eV.", "Measured on LaPO4 (P21/c): optical gap 8.0 eV (host exciton creation energy near 10 K)."], "ground_state": {"method": "r²SCAN", "program": "dft", "energy_above_hull_meV_per_atom": 59, "magnetic_order": "none"}, "notes_on_the_results": {"notes": ["Without the coupling, neither edge is a threefold level that lies clear of the other bands, so no split-off energy is given.", "The remaining notes are on the crystal's structure and ground state.", "The crystal lies 59 meV per atom above another structure of this formula, a measured one (COD 9001647) in space group P2_1/c."]}, "run_times": {"this_property": ["r²SCAN+SOC single point with band energies (12 atoms, 75 k-points, with a search for the band edges over many further k-points): 11 s on 16 vCPUs (Intel Xeon)."]}}